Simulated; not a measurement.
{"formula": "Mn3Te4", "space_group": "C2/m", "property": "Bader charges", "method": {"name": "r²SCAN, with Bader's analysis of the density", "program": "our DFT code", "known_error": "In our tests on over 100 crystals, our DFT code's and VASP's mean charges of an element differed by 0.01 e in the median, and by about 0.3 e at most, in perchlorates, where our DFT code's match a calculation with all the electrons."}, "notes": ["Sites are numbered by element in the order of the structure's list, and are given only where an element's atoms differ by 0.05 e or more.", "A Bader charge is not an oxidation state: in a salt it's usually smaller, and in an alloy it also counts how the atoms share the space.", "Our own script averages the atoms' charges, and gives any maximum of the density on a bond between two like atoms of a non-metal or metalloid to those atoms.", "Electrons between the atoms, as in an electride, count as an atom's unless the density has a maximum there.", "The values leave out spin–orbit coupling.", "The remaining notes are on the crystal's structure and ground state.", "r²SCAN can give a metal moments that are too large, or that the real one lacks, and can choose the wrong order.", "r²SCAN's large moments on Mn made several metals' volumes over 5% too large in our tests."], "caution": "The crystal's structure or ground state is in some doubt; see the notes after the results.", "structure": {"cell": {"a": 14.723, "b": 4.103, "c": 7.055, "beta": 120.27}, "sites": [["Mn", "2a", 0, 0, 0], ["Mn", "4i", 0.2626, 0, 0.2422], ["Te", "4i", 0.1168, 0, 0.7866], ["Te", "4i", 0.365, 0, 0.7072]], "relaxed_in": "r²SCAN", "starting_structure": "a calculated one from the Open Quantum Materials Database"}, "values": {"mean_charges_e": {"Mn": 0.98, "Te": -0.73}, "charges_of_unlike_sites_e": {"Te1": -0.71, "Te2": -0.76}, "mean_basin_volumes_Å3": {"Mn": 13.4, "Te": 35.9}}, "ground_state": {"method": "r²SCAN", "program": "our DFT code", "energy_above_hull_meV_per_atom": 46, "magnetic_order": "ferromagnetic", "kind_of_order_is_decided_in_this_method": false}, "notes_on_the_results": {"notes": ["The remaining notes are on the crystal's structure and ground state.", "The magnetic order is undecided, since the lowest states are too close to rank with confidence."]}, "run_times": {"this_property": ["Our DFT code, r²SCAN single point with Bader charges (7 atoms, 480 k-points, spin-polarised): 33 s on 16 vCPUs (AMD EPYC)."]}}